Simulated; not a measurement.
{"material": "rutile TiO₂ with 2 Ga for Ti and 2 interstitial H in 8 formula units, in the lowest arrangement found, stress-free", "wanted": "its permittivity, soft modes and gap, as a capacitor's dielectric", "series": ["rutile TiO₂ with 2 M for Ti and 2 interstitial H in 8 formula units, in the lowest arrangement found, stress-free: M changes", "rutile TiO₂ with 2 Ga for Ti in 8 formula units, made neutral, in the lowest arrangement found, stress-free: what makes it neutral changes", "rutile TiO₂ with n times 1 Ga for Ti and 1 interstitial H, in the lowest arrangement found, stress-free: the share changes"], "method": "Plane-wave PAW DFT in VASP 6.6.1 (a patched build, r10), at 0 K and without spin, in a neutral periodic cell, Ti₆Ga₂H₂O₁₆. It has a cutoff of 600 eV, mostly the GW potentials, a correction for Pulay stress, and 16 k-points, moved a quarter of a step off Γ. The learned potential PET-MAD relaxed all 264 distinct arrangements of the added and missing atoms. It then searched for distortions from 222 shaken starts, and PBEsol relaxed its lowest 6 minima and went on from the lowest. The arrangements had two searches, of which the second and longer favoured symmetric ones, and replaced the first only if PBEsol put it 3 meV per formula unit lower. Each functional relaxed the atoms and the lattice itself, and went on downhill wherever a vibration at Γ was unstable, alone or with a strain, whose stiffness was taken from the learned potential. So only distortions with this cell's period were tried. Force constants are by central differences: along all 75 directions in PBEsol, and along the soft and polar ones (12 in r²SCAN+rVV10 and 12 in the LDA) in the others, with PBEsol's between the rest. Optical permittivities and Born charges are by perturbation theory, which VASP doesn't have for meta-GGAs. So each permittivity that is labelled r²SCAN+rVV10 has that functional's structure and forces, but PBEsol's optical part and Born charges on that structure. For fields of 1 MV/cm, the atoms are relaxed at fixed strain under the field's forces on their zero-field Born charges, with the symmetry that the field leaves. Gaps are on a finer mesh through Γ. A hybrid's is for the r²SCAN+rVV10 structure, as PBEsol's gap there plus the hybrid's change from it on a coarse mesh. The dielectric-dependent hybrid is PBE0 with its share of exact exchange set to 1 over PBEsol's mean optical permittivity there. In r²SCAN+rVV10 the force on an atom of Ga has a numerical ripple as it crosses the real-space grid. That was measured by sliding the whole crystal rigidly, at one k-point, and taken off the force constants, though some of it remains in the structure and in the values in a field. ", "definitions": "Permittivities are relative and at fixed strain, for one domain with classical ions at 0 K, and have no part from moving walls, hopping defects or carriers. a, b and c are the conventional axes of the ideal rutile structure, as this cell deforms them. Where it shears them, values along a, b and c are along the three perpendicular directions that lie nearest to them. A mean is a third of the trace. A numerical range is for every force constant being 0.1 eV/Å² stiffer or softer, and a permittivity is given as over a value where a direction that carries a dipole is too flat to resolve. The permittivity between two fields is the change in electric displacement over the change in field, each applied to the relaxed cell. An axis's soft mode is the lowest transverse vibration that gives at least a tenth of the ions' permittivity along it, or else the one that gives most. Where several give about a tenth, a slight change in the forces can change which that is. A negative frequency is an imaginary one. A polar distortion is one that allows a polarisation which the ions on their ideal sites wouldn't, and may be only a dopant's off-centring. Shifts are from the nearest ideal sites, less the anions' mean shift. Their polarisation has no part from the electrons, and includes that of the atoms that move around a dopant or vacancy, which isn't ferroelectricity. Space groups hold within 0.012 Å, and coordinations are Hoppe's effective ones. A cell's framework is the bonds of the cations on Ti's sites, up to 1.3 times each one's mean length. The cell counts as its phase while it keeps most of the ideal framework's bonds, gains few others, and keeps roughly its shape, so it may be tilted, distorted, or rebuilt around a dopant.", "known_errors": ["Against measurements, where the first method is judged by marks that were set beforehand. In these checks alone, a cell with any polar distortion counts as having a 1/ε of 0, since none of the measured crystals is ferroelectric.", "1/ε of rutile, anatase, SnO₂ and GeO₂ at room temperature, in r²SCAN+rVV10, PBEsol and the LDA: 7 values are off by a mean 27%, 31% and 21%, or with signs −23%, −31% and −19% (mark 20%). That misses.", "1/ε of rutile, titanates and BaZrO₃ under 50 K, in r²SCAN+rVV10, PBEsol and the LDA: 6 values are off by a mean 32%, 49% and 31%, or with signs −27%, −49% and −2.7% (mark 20%). That misses.", "1/ε between undoped oxides or their axes, in r²SCAN+rVV10, PBEsol and the LDA: 20 changes are off by 23%, 24% and 26% of their mean size (mark 50%); the sign is right in 20, 20 and 20 of 20 (mark 80%). That passes. Scored again afterwards, with each polar cell's own permittivity: 20 changes are off by 24%, 26% and 26% of their mean size; the sign is right in 20, 19 and 20 of 20.", "1/ε with doping or alloying, in rutile, perovskites and MgO, where Al in rutile has only a sign, in r²SCAN+rVV10, PBEsol and the LDA: 7 changes are off by 132%, 122% and 136% of their mean size (mark 50%); the sign is right in 8, 5 and 7 of 10 (mark 80%). That misses. Scored again afterwards, with each polar cell's own permittivity: 7 changes are off by 62%, 72% and 63% of their mean size; the sign is right in 8, 6 and 7 of 10.", "SrTiO₃'s permittivity between ±1 MV/cm at room temperature, from a fit that is probably extrapolated, and which of two directions in rutile a field lowers more, in r²SCAN+rVV10, PBEsol and the LDA: 1 value is off by 39%, 54% and 17%, or with signs 39%, 54% and 17% (mark 30%); the sign is right in 1, 1 and 1 of 1 (mark 100%). That misses.", "Undoped oxides' soft modes at room temperature, in r²SCAN+rVV10, PBEsol and the LDA: 11 values are off by a mean 17%, 27% and 15%, or with signs −14%, −27% and −9% (mark 15%). That misses.", "Undoped oxides' lattice constants at room temperature, in r²SCAN+rVV10, PBEsol and the LDA: 12 values are off by a mean 0.2%, 0.3% and 1.2%, or with signs −0.2%, −0.3% and −1.2% (mark 0.5%). That passes.", "Undoped oxides' optical permittivity, which for the first method is PBEsol's on its structure, in r²SCAN+rVV10, PBEsol and the LDA: 7 values are off by a mean 15%, 16% and 15%, or with signs 15%, 16% and 15% (mark 10%). That misses.", "Undoped oxides' gaps, mostly optical ones, in HSE06, the dielectric-dependent hybrid, r²SCAN+rVV10, PBEsol and the LDA: 18 values are off by a mean 8%, 6%, 29%, 42% and 40%, or with signs −2.6%, 3.0%, −29%, −42% and −40% (mark 10%); 11 changes are off by 38%, 20%, 38%, 48% and 43% of their mean size (mark 50%); the sign is right in 10, 11, 10, 9 and 10 of 11 (mark 80%). That passes.", "Undoped rutile TiO₂ is much too soft here. Its permittivity in r²SCAN+rVV10 is about 270 along a and 440 along c, against a measured 90 and 167 at room temperature, and 115 and 251 at 4 K (Samara and Peercy). So it probably turns polar too readily with strain or dopants. In PBEsol even the stress-free crystal distorts, by its vibration at (½, ½, ¼), which the real one doesn't.", "A ferroelectric cell's permittivity is that of one frozen domain. So a dopant or strain that makes it more polar can lower it here, and yet raise it at room temperature, by bringing the Curie point nearer. No such permittivity has a check against measurements.", "A finer k-mesh moved a soft mode's force constant by up to 0.1 eV/Å² in rutile, anatase and SrTiO₃, which is about 3% of a permittivity of 100, and 30% of one of 1,000. Equivalent axes can differ by as much. Four cases were repeated whole on finer meshes, which moved their gaps by under 1%.", "In the first 63 repeats in Quantum ESPRESSO, with other potentials, PBEsol's 1/ε differed by a median 3%. Soft crystals differed more: KTaO₃'s permittivity was about 330 here and 2,500 there, and BaO's 109 and 75.", "A doped cell is one arrangement, and not an average over them. So the arrangement, and the cell's shape, can decide the sign of a change, and of a trend with the share.", "The learned potential slightly favours polar forms. Of the first 135 cells that were searched again from another seed, two ended lower, by 1 and 4 meV per formula unit. "], "static_permittivity_along_a_b_c": {"r²SCAN+rVV10": [46.4, 50.9, 84.3], "PBEsol": [50.4, 54.0, 101], "LDA": [50.1, 57.4, 85.8]}, "mean_static_permittivity": {"r²SCAN+rVV10": 60.5, "PBEsol": 68.4, "LDA": 64.5}, "principal_static_permittivities": {"r²SCAN+rVV10": [45.4, 51.7, 84.6], "PBEsol": [47.8, 56.4, 101], "LDA": [49.7, 57.8, 85.9]}, "optical_permittivity_along_a_b_c": {"PBEsol on the r²SCAN+rVV10 structure": [5.84, 5.91, 6.93], "PBEsol": [5.83, 5.89, 6.92], "LDA": [5.96, 6.02, 7.02]}, "along c (the most polarisable axis in PBEsol)": {"static_permittivity's_numerical_range": {"r²SCAN+rVV10": [81.8, 87.1], "PBEsol": [97.0, 105], "LDA": [83.4, 88.5]}, "permittivity_between_fields_of_±1_MV_per_cm": {"r²SCAN+rVV10": 82.9, "PBEsol": 98.0, "LDA": 83.9}, "polarisation_gained_in_each_field_uC_per_cm2": {"r²SCAN+rVV10": [7.09, 7.41], "PBEsol": [8.45, 8.74], "LDA": [7.31, 7.36]}, "energy_stored_in_each_field_J_per_cm3": {"r²SCAN+rVV10": [3.47, 3.69], "PBEsol": [4.13, 4.32], "LDA": [3.6, 3.6]}}, "soft_mode_along_a_b_c_per_cm": {"r²SCAN+rVV10": [97, 106, 118], "PBEsol": [90, 103, 110], "LDA": [93, 101, 119]}, "its_share_of_the_ions'_permittivity": {"r²SCAN+rVV10": [0.12, 0.3, 0.21], "PBEsol": [0.14, 0.28, 0.37], "LDA": [0.15, 0.34, 0.16]}, "the_cell's_lowest_and_highest_optical_vibration_per_cm": {"PBEsol": [90, 3162]}, "gap_eV": {"r²SCAN+rVV10": 2.83, "PBEsol": 2.45, "LDA": 2.47, "HSE06": 4.08, "dielectric-dependent hybrid": 3.97}, "dielectric-dependent_hybrid's_share_of_exact_exchange": 0.161, "space_group": {"r²SCAN+rVV10": "P1, whose arrangement is itself polar", "PBEsol": "P1, whose arrangement is itself polar", "LDA": "P1, whose arrangement is itself polar"}, "a_b_c_A": {"r²SCAN+rVV10": [4.513, 4.714, 2.951], "PBEsol": [4.514, 4.73, 2.945], "LDA": [4.447, 4.688, 2.922]}, "angles_deg": {"r²SCAN+rVV10": [90.0, 89.9, 88.3], "PBEsol": [89.9, 89.9, 88.3], "LDA": [90.0, 89.9, 88.5]}, "volume_per_formula_unit_A3": {"r²SCAN+rVV10": 31.38, "PBEsol": 31.42, "LDA": 30.45}, "mean_polar_shift_of_Ti_along_a_b_c_A": {"r²SCAN+rVV10": [-0.041, 0.022, -0.035], "PBEsol": [-0.046, 0.025, -0.037], "LDA": [-0.03, 0.028, -0.032]}, "polarisation_of_the_ions'_shifts_by_formal_charges_uC_per_cm2": {"r²SCAN+rVV10": 7.4, "PBEsol": 7.7, "LDA": 5.5}, "what_explains_them_in_r²SCAN+rVV10": {"by_element": {"Ti": {"mean_bond_A": 1.941, "shortest_bond_A": 1.817, "coordination": 5.6, "largest_shift_A": 0.24, "mean_PBEsol_born_charge_along_a_b_c_e": [5.23, 5.5, 6.85]}, "Ga": {"mean_bond_A": 1.977, "shortest_bond_A": 1.945, "coordination": 6.0, "largest_shift_A": 0.04, "mean_PBEsol_born_charge_along_a_b_c_e": [4.02, 3.83, 3.75]}, "O": {"largest_shift_A": 0.25, "mean_PBEsol_born_charge_along_a_b_c_e": [-2.57, -2.61, -3.08]}, "H": {"mean_bond_A": 0.984, "shortest_bond_A": 0.982, "coordination": 1.0, "largest_shift_A": 0.26, "mean_PBEsol_born_charge_along_a_b_c_e": [0.86, 0.58, 0.39]}}, "framework's_bonds": {"ideal": 48, "lost": 0, "new": 0}, "valence_edge": {"over_the_mean_potential_at_the_oxygen_cores_eV": 122.5, "elements'_shares": {"O": 0.97}}, "conduction_edge": {"over_the_mean_potential_at_the_oxygen_cores_eV": 125.32, "elements'_shares": {"Ti": 0.9, "O": 0.07}}}, "changes": {"from": "rutile TiO₂, stress-free", "1000 over the mean static permittivity": {"r²SCAN+rVV10": 13.4, "PBEsol": 12.5, "LDA": 11.4, "methods_agree_on_the_sign": "yes"}, "the permittivity between fields of ±1 MV/cm along the most polarisable axis": {"r²SCAN+rVV10": -221.1, "PBEsol": -317.0, "LDA": -188.1, "methods_agree_on_the_sign": "yes"}, "the gap, in eV": {"r²SCAN+rVV10": 0.62, "PBEsol": 0.58, "LDA": 0.63, "HSE06": 0.68, "dielectric-dependent hybrid": 0.97, "methods_agree_on_the_sign": "yes"}}, "r²SCAN+rVV10_structure": {"cell_A": [[4.579, 4.781, 0.006], [4.446, -4.646, 0.002], [-4.518, -0.07, -5.907]], "fractional_positions": {"Ti": "0.3723 0.8659 0.7649; 0.1201 0.6234 0.2677; 0.2820 0.2318 0.4988; 0.9783 0.9989 0.9931; 0.7243 0.7574 0.4983; 0.5296 0.4860 0.0041", "Ga": "0.8725 0.3747 0.7495; 0.6191 0.1179 0.2466", "O": "0.3601 0.1730 0.7497; 0.3938 0.5636 0.7478; 0.0527 0.7206 0.5015; 0.4404 0.7647 0.4989; 0.1437 0.3195 0.2480; 0.1073 0.9243 0.2483; 0.2032 0.5367 0.9994; 0.8917 0.0723 0.7480; 0.8545 0.6802 0.7473; 0.5560 0.2277 0.4985; 0.9516 0.2840 0.4980; 0.6077 0.4267 0.2497; 0.2950 0.9650 0.9944; 0.6937 0.0119 0.9959; 0.6438 0.8169 0.2493; 0.8099 0.4813 0.0035", "H": "0.2286 0.6903 0.0017; 0.9741 0.4356 0.4972"}}, "run_times": ["a search with the learned potential PET-MAD, 2 runs (26 atoms): 119 to 241 s each on 16 vCPUs (AMD EPYC, Intel Xeon).", "a search with the learned potential PET-MAD, 2 runs (26 atoms): 207 to 300 s each on 32 vCPUs (AMD EPYC).", "PBEsol relaxation in VASP, 14 runs (26 atoms): 98 to 337 s each on 16 vCPUs (AMD EPYC, Intel Xeon).", "PBEsol forces on displaced atoms in VASP, 19 runs (26 atoms): 520 to 1,191 s each on 16 vCPUs (AMD EPYC, Intel Xeon).", "r²SCAN+rVV10 relaxation in VASP, 2 runs (26 atoms): 997 to 1,829 s each on 16 vCPUs (AMD EPYC).", "PBEsol permittivity and Born charges by perturbation theory in VASP, 3 runs (26 atoms): 524 to 1,265 s each on 16 vCPUs (AMD EPYC).", "r²SCAN+rVV10 forces on displaced atoms in VASP, 12 runs (26 atoms): 607 to 1,183 s each on 16 vCPUs (AMD EPYC, Intel Xeon).", "r²SCAN+rVV10 forces on a crystal that slides across the grid in VASP, 4 runs (26 atoms): 446 to 1,106 s each on 16 vCPUs (AMD EPYC, Intel Xeon).", "r²SCAN+rVV10 relaxation under constant forces in VASP, 2 runs (26 atoms): 1,915 to 2,227 s each on 16 vCPUs (AMD EPYC).", "r²SCAN+rVV10 levels on a fine mesh in VASP (26 atoms): 584 s on 16 vCPUs (AMD EPYC).", "PBEsol relaxation under constant forces in VASP, 2 runs (26 atoms): 309 to 366 s each on 16 vCPUs (AMD EPYC).", "PBEsol levels on a fine mesh in VASP, 3 runs (26 atoms): 224 to 278 s each on 16 vCPUs (AMD EPYC, Intel Xeon).", "LDA relaxation in VASP, 2 runs (26 atoms): 201 to 384 s each on 16 vCPUs (AMD EPYC).", "LDA forces on displaced atoms in VASP, 4 runs (26 atoms): 356 to 595 s each on 16 vCPUs (AMD EPYC).", "LDA permittivity and Born charges by perturbation theory in VASP (26 atoms): 866 s on 16 vCPUs (AMD EPYC).", "LDA relaxation under constant forces in VASP, 2 runs (26 atoms): 209 to 234 s each on 16 vCPUs (Intel Xeon).", "LDA levels on a fine mesh in VASP (26 atoms): 382 s on 16 vCPUs (AMD EPYC).", "HSE06 single point in VASP, 2 runs (26 atoms): 620 to 831 s each on 32 vCPUs (AMD EPYC).", "dielectric-dependent hybrid single point in VASP (26 atoms): 705 s on 32 vCPUs (AMD EPYC)."]}